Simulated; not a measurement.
{"formula": "Hg2PBrCl", "space_group": "C2/m", "property": "spin–orbit splittings at the band edges", "method": {"name": "r²SCAN with spin–orbit coupling", "program": "dft", "known_error": "In our tests on 11 semiconductors with no atom heavier than tellurium, r²SCAN's split-off energies were typically 5% under the measured ones (in Carrier and Wei, arXiv:cond-mat/0403409), while its gaps are usually too narrow, and its spin splittings have had only one test against measurement (Sakano et al., arXiv:1205.3005)."}, "notes": ["The bands, and so the gap, were made self-consistent with spin–orbit coupling, with no atom moved.", "The crystal has an inversion, which with time reversal keeps every level twofold, so no band's spins are split.", "Coordinates of k are in the reciprocal axes of the conventional cell.", "The remaining notes are on the crystal's structure and ground state.", "The gap in r²SCAN+rVV10 is typically 20 to 30% too narrow, by our tests."], "structure": {"cell": {"a": 8.857, "b": 8.064, "c": 7.735, "beta": 117.53}, "sites": [["Hg", "4e", 0.25, 0.25, 0], ["Hg", "4i", 0.2227, 0, 0.4266], ["P", "4i", 0.139, 0, 0.081], ["Br", "4h", 0, 0.2293, 0.5], ["Cl", "4i", 0.391, 0, 0.7826]], "relaxed_in": "r²SCAN+rVV10", "starting_structure": "a calculated one, made by putting other elements into a structure from the Materials Project or the Crystallography Open Database and relaxing it with the learned potential PET-OMat"}, "values": {"r²SCAN_gap_without_the_coupling_eV": 1.58, "r²SCAN_gap_with_the_coupling_eV": 1.54, "valence_top_at": "near k = (0.94, 0, −0.65)", "conduction_bottom_at": "near k = (0.38, 0, −0.03)", "valence_spin_splitting_meV": 0, "valence_spin_splitting_coefficient_α_eV_Å": 0, "conduction_spin_splitting_meV": 0, "conduction_spin_splitting_coefficient_α_eV_Å": 0}, "ground_state": {"method": "r²SCAN+rVV10", "program": "dft", "energy_above_hull_meV_per_atom": 0, "magnetic_order": "none"}, "notes_on_the_results": {"notes": ["Without the coupling, neither edge is a threefold level that lies clear of the other bands, so no split-off energy is given."]}, "run_times": {"this_property": ["r²SCAN single point, 2 runs (10 atoms): 13 s (45 k-points) and 25 s (175 k-points) on 4 vCPUs (Intel Xeon).", "r²SCAN single point with band energies (10 atoms, 45 k-points, bands at 104 k-points): 10 s on 16 vCPUs (Intel Xeon).", "r²SCAN single point with band energies, 2 runs (10 atoms, 45 k-points): 11 s (bands at 11 k-points) and 18 s (bands at 31 k-points) on 4 vCPUs (Intel Xeon).", "r²SCAN+SOC single point with band energies (10 atoms, 45 k-points, with a search for the band edges over many further k-points): 13 s on 16 vCPUs (Intel Xeon).", "Together these used 11 vCPU-minutes."]}}